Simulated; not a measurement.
{"formula": "EuCrO4(OH)", "space_group": "P2_1/c", "property": "magnetic ordering temperature, exchange couplings and magnons", "method": {"name": "r²SCAN+U (U = 5.4 eV on Eu) linear response, with a classical Monte Carlo", "program": "The DFT code and UppASD 6.0.2", "known_error": "Our tests had too few crystals with such spins to give its error."}, "notes": ["These values belong to the calculated collinear order, which may well not be the real one, and another order would have others.", "The spins are turned slightly, with all the electrons free to relax, and the energy is mapped on E = −Σ J e·e over pairs of unit vectors, so a positive J favours parallel spins.", "The response is on a k-mesh of 24 points, with 652 empty bands and a smearing of 0.05 eV.", "The Curie–Weiss temperature is much rougher than an ordering temperature, and can have the wrong sign where couplings compete.", "With the same couplings, quantum spins S would have mean-field and Curie–Weiss temperatures (S + 1)/S times as large as these classical ones.", "The model leaves out the spins' dipolar energy, which matters where they order at a few kelvin.", "With a U the couplings and magnons may still be too strong. Classical spins order too low, which can hide that in the temperature.", "An element's sites are numbered as they come in the structure.", "The remaining notes are on the crystal's structure and ground state.", "r²SCAN puts Eu's filled 4f levels too high, which narrows the gap of a compound of divalent Eu or closes it, and its volume can be 5% too small. It also binds trivalent Eu too weakly, by about 0.6 eV for each Eu atom beyond its usual error, in our test against measurement.", "Beside the open 4f shell of trivalent Ce, Eu or Yb, the gap in r²SCAN usually opens at the 4f levels, and was 4 to 8 times too narrow in our tests on five oxides.", "r²SCAN can choose the wrong magnetic order, or give one to a crystal that really has none."], "caution": "Some of these results are doubtful; see the notes after them.", "values": {"curie_temperature_K": null}, "structure": {"cell": {"a": 8.318, "b": 11.513, "c": 11.387, "beta": 132.95}, "sites": [["Eu", "4e", 0.2127, 0.0591, 0.3441], ["Eu", "4e", 0.2679, 0.5741, 0.1849], ["Cr", "4e", 0.1321, 0.1741, -0.0005], ["Cr", "4e", 0.4019, 0.6902, 0.5395], ["O", "4e", 0.0315, 0.5498, 0.9031], ["O", "4e", 0.0561, 0.5909, 0.6528], ["O", "4e", 0.0949, 0.1886, 0.439], ["O", "4e", 0.1277, 0.1706, 0.1406], ["O", "4e", 0.2148, 0.6197, 0.3679], ["O", "4e", 0.2977, 0.7418, 0.6096], ["O", "4e", 0.3715, 0.1283, 0.0772], ["O", "4e", 0.4002, 0.1015, 0.8255], ["O", "4e", 0.4805, 0.0092, 0.6266], ["O", "4e", 0.4969, 0.7003, 0.0115], ["H", "4e", 0.0404, 0.121, 0.6563], ["H", "4e", 0.4589, 0.5813, 0.8133]], "relaxed_in": "r²SCAN", "starting_structure": "a calculated one from the Materials Project"}, "ground_state": {"method": "r²SCAN", "program": "dft", "energy_above_hull_meV_per_atom": 0, "magnetic_order": "ferromagnetic", "kind_of_order_is_decided_in_this_method": false}, "notes_on_the_results": {"notes": ["None of the figures below is given as a value, since its Eu has the moment of the trivalent ion, whose real orbital moment cancels its spin, so that the real crystal may lack the model's spins on Eu.", "In this calculation it is an insulator. Its spins are Eu1 6.00 and Eu2 6.00 μB, with what they induce around them.", "The chief couplings in meV, each with the first atom's number of such neighbours: Eu1–Eu1 +0.09 (1 at 3.77 Å), +0.02 (1 at 6.17 Å); Eu1–Eu2 +0.09 (1 at 3.78 Å), 0.00 (1 at 3.90 Å), −0.06 (1 at 4.56 Å), +0.01 (1 at 5.80 Å); Eu2–Eu2 −0.05 (1 at 3.86 Å).", "All of one atom's couplings add up to: Eu1 +0.22, Eu2 +0.05 meV. The model fades them out between 7 and 14 Å, and each sum is of the faded ones, though the chief couplings are given whole. Couplings that aren't listed change these sums markedly.", "Cooled in UppASD, the model ends in a spiral with a period of about 8.0 Å, 0.05 meV per spin below this order. That gain is 42.4% of the cooled state's energy. In that state the Eu2–Eu2 pairs at 3.86 Å that are parallel in this order have a mean cosine of −0.94, and the Eu1–Eu2 pairs at 4.56 Å that are parallel in this order have a mean cosine of −0.93.", "In a classical Monte Carlo (UppASD) the cooled state orders at 0.30 K, against 0.90 K in mean field. That state isn't the collinear order that was calculated. Couplings from small turns may not hold so far from the calculated order, so they suggest only that turning some spins would lower it. The Curie–Weiss temperature is +0.51 K for these classical spins.", "In our tests this response put near neighbours' couplings up to about 4 meV too far in favour of the order that it started from. With couplings as weak as these, that can decide whether the order is stable, and raise its temperature and its magnons' energies and speeds.", "The remaining notes are on the crystal's structure and ground state.", "Its Eu has a moment of about 6 μB, which marks it as trivalent, or nearly so. The real trivalent ion has no moment in its ground state, since its orbital moment, which is left out here, cancels its spin. r²SCAN also puts its one empty majority-spin 4f level at or just above the Fermi level, which closes any real gap or makes it far too narrow.", "The magnetic order is undecided, since the lowest states are too close to rank with confidence."]}, "run_times": {"this_property": ["r²SCAN+U single point (64 atoms, 24 k-points, spin-polarised, light settings): 56 s on 16 vCPUs (Intel Xeon).", "r²SCAN+U single point with exchange couplings, with its SCF unconverged (64 atoms, 24 k-points, spin-polarised): 11 min on 32 vCPUs (Intel Xeon).", "r²SCAN+U single point with exchange couplings (64 atoms, 24 k-points, spin-polarised): 14 min on 32 vCPUs (AMD EPYC).", "UppASD, classical Heisenberg Monte Carlo temperature scan with the model's ground state (8 spins and 418 couplings per cell, supercells of some thousands of spins): 19 s on 16 vCPUs (Intel Xeon).", "Together these used 14 vCPU-hours."]}}